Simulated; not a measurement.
{"formula": "Bi2(SeO3)3", "space_group": "P2_1/c", "property": "spin–orbit splittings at the band edges", "method": {"name": "r²SCAN with spin–orbit coupling", "program": "dft", "known_error": "In our tests on 11 semiconductors with no atom heavier than tellurium, r²SCAN's split-off energies were typically 5% under the measured ones (in Carrier and Wei, arXiv:cond-mat/0403409), while its gaps are usually too narrow, and its spin splittings have had only one test against measurement (Sakano et al., arXiv:1205.3005)."}, "notes": ["The bands, and so the gap, were made self-consistent with spin–orbit coupling, with no atom moved.", "The crystal has an inversion, which with time reversal keeps every level twofold, so no band's spins are split.", "Coordinates of k are in the reciprocal axes of the conventional cell.", "The remaining notes are on the crystal's structure and ground state.", "With spin–orbit coupling a gap in r²SCAN is usually too narrow, so it needn't be nearer the real one than the gap without."], "caution": "The crystal's structure or ground state is in some doubt; see the notes after the results.", "structure": {"cell": {"a": 13.543, "b": 4.736, "c": 15.402, "beta": 117.67}, "sites": [["Bi", "4e", 0.1534, 0.1376, 0.3439], ["Bi", "4e", 0.3312, 0.1331, 0.6887], ["Se", "4e", 0.0682, 0.7165, 0.1234], ["Se", "4e", 0.3293, 0.6224, 0.5184], ["Se", "4e", 0.4287, 0.5934, 0.8673], ["O", "4e", 0.0452, 0.6505, 0.7181], ["O", "4e", 0.057, 0.0506, 0.4326], ["O", "4e", 0.1567, 0.0551, 0.6828], ["O", "4e", 0.2131, 0.7039, 0.4109], ["O", "4e", 0.288, 0.6789, 0.6061], ["O", "4e", 0.2976, 0.036, 0.2931], ["O", "4e", 0.3179, 0.2376, 0.0102], ["O", "4e", 0.4127, 0.5574, 0.3395], ["O", "4e", 0.4892, 0.0338, 0.3003]], "relaxed_in": "r²SCAN", "starting_structure": "a measured one from the Crystallography Open Database"}, "values": {"r²SCAN_gap_without_the_coupling_eV": 3.98, "r²SCAN_gap_with_the_coupling_eV": 3.25, "valence_top_at": "Γ", "conduction_bottom_at": "near k = (0.02, 0.32, 0.17)", "valence_spin_splitting_meV": 0, "valence_spin_splitting_coefficient_α_eV_Å": 0, "conduction_spin_splitting_meV": 0, "conduction_spin_splitting_coefficient_α_eV_Å": 0}, "ground_state": {"method": "r²SCAN", "program": "dft", "energy_above_hull_meV_per_atom": 0, "magnetic_order": "none"}, "notes_on_the_results": {"notes": ["Without the coupling, neither edge is a threefold level that lies clear of the other bands, so no split-off energy is given.", "The remaining notes are on the crystal's structure and ground state.", "The ground state's band edges weren't searched for again with spin–orbit coupling, so its gap with that may be too wide.", "Without spin–orbit coupling, a wide gap in r²SCAN of an oxide of Bi is typically within about 10% of the measured edge of absorption."]}, "run_times": {"this_property": ["r²SCAN+SOC single point with band energies (56 atoms, 15 k-points, with a search for the band edges over many further k-points): 4.2 h on 16 vCPUs (AMD EPYC)."]}}